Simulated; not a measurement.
{"formula": "ReCl3", "space_group": "R-3m", "property": "the formation energy and the cohesive energy", "method": {"name": "the RPA on formation and cohesion, starting from the crystal as relaxed in r²SCAN+rVV10", "program": "VASP 6.6.1", "as_run": ["VASP calculated the energy by the RPA, with exact exchange, on r²SCAN's orbitals, for the structure that r²SCAN+rVV10 relaxed, and moved no atom."], "by_quantity": ["formation energy, cohesive energy: RPA"], "in_general": "Exact exchange plus correlation in the random-phase approximation (RPA), on r²SCAN's orbitals, for the relaxed crystal, its elements and most free atoms, without vibrations. It takes metals and magnets. In our tests it missed 41 measured formation enthalpies by 0.05 eV per atom on average, and r²SCAN by 0.07. Twelve light insulators' cohesive energies were 0.1 to 0.4 eV per atom below the measurements in Goldzak et al. (2022). VASP gives the exchange and correlation energies. In a second check, our DFT code repeats them for the crystal and most elements, but no free atom. Our own scripts combine and extrapolate runs with several cutoffs, k-meshes, boxes and frozen cores.", "caveats": ["The error is judged from the changes with the k-mesh and from tests against a second program. The cohesive energy's error also has an allowance for the free atoms, which is largest, and partly a guess, for an open d shell. Both errors leave out the RPA's own error.", "The RPA's orbitals, r²SCAN's and not PBEsol's, were chosen here partly because they matched measured energies and volumes slightly better, in tests that may have included this crystal."]}, "notes": ["VASP calculated the energy by the RPA, with exact exchange, on r²SCAN's orbitals, for the structure that r²SCAN+rVV10 relaxed, and moved no atom.", "The error is judged from the changes with the k-mesh and from tests against a second program. The cohesive energy's error also has an allowance for the free atoms, which is largest, and partly a guess, for an open d shell. Both errors leave out the RPA's own error. The calculations went as far as 8 k-points for ReCl₃, with reduced cutoffs on the finest mesh."], "values": {"formation_energy_by_the_RPA_in_eV_per_atom": -0.73, "cohesive_energy_by_the_RPA_in_eV_per_atom": 3.57}, "structure": {"cell": {"a": 10.215, "c": 20.3}, "sites": [["Re", "18h", 0.0787, 0.9213, 0.2742], ["Cl", "18h", 0.1059, 0.8941, 0.1657], ["Cl", "18h", 0.1059, 0.8941, 0.3887], ["Cl", "18h", 0.1569, 0.8431, 0.7235]], "relaxed_in": "r²SCAN+rVV10", "starting_structure": "a measured one from the Crystallography Open Database"}, "notes_on_the_results": {"notes": ["Formation energy by the RPA: −0.73 ± 0.03 eV per atom, from hcp Re (space group P6_3/mmc) and Cl₂ molecules, whose energies were found beforehand. Solid Re is as r²SCAN+rVV10 relaxed it.", "r²SCAN+rVV10 itself gives a formation energy of −0.916 eV per atom.", "Cohesive energy by the RPA: 3.57 ± 0.06 eV per atom, from free atoms, without zero-point motion. For comparison, it gives 7.87 for hcp Re and 1.16 for Cl₂ molecules, in eV per atom.", "r²SCAN+rVV10 itself gives a cohesive energy of 3.90 eV per atom. On the same structure as the RPA, exact exchange alone gives 1.0 eV per atom. All of these leave out spin–orbit coupling, which lowers a free atom of Re, whose shell is open. That alone would make a measured cohesive energy lower."], "on_the_method": {"uncertainty_of_the_calculation": {"formation energy": "0.03 eV per atom", "cohesive energy": "0.06 eV per atom"}}}, "run_times": {"this_calculation": ["Choice of k-meshes: 1 s on 4 vCPUs (AMD EPYC).", "VASP, r²SCAN ground state, 4 runs (24 atoms): from 60 s (2 k-points) to 8.9 min (2×2×2 k-mesh) on 16 vCPUs, summing to 19 min.", "VASP, RPA@r²SCAN total energy with its ground state (24 atoms, 2 k-points, 400 eV cutoff, all bands, 267 eV response cutoff): 5.5 h on 32 vCPUs (Intel Xeon).", "VASP, RPA@r²SCAN total energy at reduced cutoffs with its ground state, 3 runs (24 atoms, 320 eV cutoff, bands to 220 eV, 150 eV response cutoff): from 34 min (2 k-points) to 2.2 h (2×2×2 k-mesh) on 32 vCPUs (Intel Xeon), summing to 3.4 h.", "Together these used 290 vCPU-hours."]}}